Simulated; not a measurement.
{"formula": "Cs3AgSn2Cl9", "space_group": "P-3m1", "property": "relaxed structure and formation energy", "method": {"name": "r²SCAN+rVV10", "program": "dft"}, "notes": ["A learned potential took the relaxation's first steps, and DFT finished it. No distortion of lower symmetry was looked for, except any that an order of spins or orbitals brings, so the crystal may be unstable against one.", "The values with spin–orbit coupling rest on a further run, with no atom moved. All the others leave it out.", "The hull is built from a list of measured and predicted phases of these elements, in the same method. Most of those were relaxed by a learned potential and then loosely by DFT, which in a few left the potential's cell as it was.", "In our tests the cohesive energies of 22 transition metals missed by 0.4 eV per atom on average, and a compound carries its elements' errors in proportion.", "The states at the Fermi level are averaged over about 0.1 eV.", "A label such as Cs1 counts that element's sites, in the structure's order.", "The formation energy is relative to bcc Cs, fcc Ag, grey Sn and Cl₂ molecules.", "Our list of phases has no other structure of this formula, so none was compared."], "caution": "Some of these results are doubtful; see the notes after them.", "values": {"formation_energy_eV_per_atom": -1.65, "energy_above_hull_meV_per_atom": 54, "cohesive_energy_eV_per_atom": 3.27, "band_gap_eV": 0.0, "states_at_fermi_level_per_eV_per_atom": 0.24, "unenhanced_sommerfeld_coefficient_mJ_per_K2_per_mol_of_atoms": 0.57, "density_g_per_cm3": 3.86, "volume_Å3_per_atom": 30.45, "magnetic_order": "none", "formation_energy_with_spin_orbit_eV_per_atom": -1.646, "band_gap_with_spin_orbit_eV": 0.0, "states_at_fermi_level_with_spin_orbit_per_eV_per_atom": 0.24, "dimensions_of_bonding": 3, "is_polar": false, "nearest_neighbours_Å": {"Sn–Cl": 2.62, "Ag–Cl": 2.66, "Cs–Cl": 3.71}, "neighbours": {"Cs1": "12 Cl (6 at 3.77 and 6 at 3.81 Å) [CsCl₁₂ cuboctahedron]", "Cs2": "12 Cl (3 at 3.71, 6 at 3.77 and 3 at 3.81 Å) [CsCl₁₂ cuboctahedron]", "Ag": "6 Cl at 2.66 Å [AgCl₆ octahedron]", "Sn": "6 Cl (3 at 2.62 and 3 at 2.73 Å) [SnCl₆ octahedron]", "Cl1": "2 Sn at 2.73 Å (180° apart) and 4 Cs (2 at 3.77 and 2 at 3.81 Å)", "Cl2": "1 Sn at 2.62 Å, 1 Ag at 2.66 Å (Sn–Cl–Ag 180°) and 4 Cs (1 at 3.71, 2 at 3.77 and 1 at 3.81 Å)"}, "lowest_mixture_of_other_formulas": [{"formula": "Cs2SnCl6", "space_group": "Fm-3m", "share_of_atoms": 0.6, "formation_energy_eV_per_atom": -1.883, "structure_is_from": "the Materials Project"}, {"formula": "CsSnCl3", "space_group": "P2_1/c", "share_of_atoms": 0.333, "formation_energy_eV_per_atom": -1.724, "structure_is_from": "the Materials Project"}, {"formula": "Ag", "share_of_atoms": 0.067}], "energy_above_that_mixture_meV_per_atom": 54}, "structure": {"cell": {"a": 7.548, "c": 9.259}, "sites": [["Cs", "1a", 0, 0, 0], ["Cs", "2d", "1/3", "2/3", 0.3381], ["Ag", "1b", 0, 0, 0.5], ["Sn", "2d", "1/3", "2/3", 0.8229], ["Cl", "3e", 0.5, 0, 0], ["Cl", "6i", 0.1673, 0.8327, 0.6635]], "relaxed_in": "r²SCAN+rVV10", "before_relaxation": {"source": "a calculated one from the Alexandria database", "space_group": "P-3m1", "cell": {"a": 7.706, "c": 9.462}, "sites": [["Cs", "1a", 0, 0, 0], ["Cs", "2d", "1/3", "2/3", 0.3392], ["Ag", "1b", 0, 0, 0.5], ["Sn", "2d", "1/3", "2/3", 0.8229], ["Cl", "3e", 0.5, 0, 0], ["Cl", "6i", 0.1674, 0.8326, 0.6648]]}}, "notes_on_the_results": {"notes": ["Through its 6 Cl, Ag shares corners with 6 Sn. Through its 6 Cl, Sn shares corners with 3 Ag and 3 Sn (Sn–Cl–Sn 180°). That count leaves out Cs.", "No lower state came from starting with parallel spins.", "Its Fermi level lies about 0.4 eV below a gap of about 1.8 eV, with 1 hole between them for every 15 atoms.", "In our runs, under 1% of the halogen-rich crystals that began from a measured structure were metals without moments. So the real crystal may distort, split its valences or take moments, and have a gap, though HSE06 seldom opened one in such a metal's own structure."], "on_the_method": {"known_error": "On compounds with a large volume per atom in our tests, it missed measured formation enthalpies by 0.06 eV per atom and volumes by 1.7% on average. Its competing phases and elements may have used any of our builds. Put on one zero, their energies agreed within 0.13 meV per atom in nine of ten, but about one magnetic run in fifty ended in another state."}}, "run_times": {"relaxation_and_ground_state": ["The learned potential PET-MAD, first guess at the structure, which DFT may not use (15 atoms): 17 s on 4 vCPUs (Intel Xeon).", "r²SCAN+rVV10 single point, 2 runs (15 atoms): 17 s (4×4×4 k-mesh, light settings) and 42 s (18 k-points, spin-polarised) on 4 vCPUs (Intel Xeon).", "r²SCAN+rVV10 single point, 3 runs (15 atoms): from 8 s (4×4×4 k-mesh, spin-polarised, light settings) to 17 s (243 k-points) on 16 vCPUs (Intel Xeon), summing to 38 s.", "r²SCAN+rVV10 relaxation (15 atoms, 100 k-points, 6 steps): 12 s on 16 vCPUs (Intel Xeon).", "r²SCAN+rVV10 single point with band energies (15 atoms, 135 k-points, bands at 84 k-points): 24 s on 16 vCPUs (Intel Xeon).", "r²SCAN+rVV10 single point with density of states (15 atoms, 4×4×4 k-mesh, 8×8×8 k-mesh for the density of states): 15 s on 16 vCPUs (Intel Xeon).", "r²SCAN+rVV10+SOC single point with density of states (15 atoms, 4×4×4 k-mesh, 8×8×8 k-mesh for the density of states): 35 s on 16 vCPUs (Intel Xeon).", "Together these used 38 vCPU-minutes."]}}